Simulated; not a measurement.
{"formula": "Cs3U2SCl10", "space_group": "I4/mmm", "property": "magnetic ordering temperature, exchange couplings and magnons", "method": {"name": "r²SCAN+U (U = 1 eV on uranium) fit to collinear orders' energies, with a classical Monte Carlo", "program": "The DFT code and UppASD 6.0.2", "known_error": "Our tests had too few crystals with such spins to give its error."}, "notes": ["These values belong to the calculated collinear order, which may well not be the real one, and another order would have others.", "The couplings are from the energies of collinear orders, with the relaxed crystal held. 11 runs were made, in cells of up to 32 atoms. The k-meshes have 16 to 32 points.", "The Curie–Weiss temperature is much rougher than an ordering temperature, and can have the wrong sign where couplings compete.", "With the same couplings, quantum spins S would have mean-field and Curie–Weiss temperatures (S + 1)/S times as large as these classical ones.", "With a U the couplings and magnons may still be too strong. Classical spins order too low, which can hide that in the temperature.", "The remaining notes are on the crystal's structure and ground state.", "The ground state's moments on uranium are the spins alone, without the orbital moments that spin–orbit coupling brings. The real moments on uranium, and their order, may be quite different, or they may vanish.", "In our tests on UO₂, CeO₂ and CeF₃, the gap in r²SCAN+U was about 1 to 3 eV too narrow (against the measured gaps in Chen and Kaltsoyannis, J. Phys. Chem. C 126, 11426, 2022; Lukens et al., Chemical Science, 2023; and Itoh et al., Journal of Luminescence, 2009).", "r²SCAN+U can choose the wrong magnetic order, or give one to a crystal that really has none."], "caution": "Some of these results are doubtful; see the notes after them.", "values": {"curie_temperature_K": null}, "structure": {"cell": {"a": 7.453, "c": 21.241}, "sites": [["Cs", "2a", 0, 0, 0], ["Cs", "4d", 0, 0.5, 0.25], ["U", "4e", 0, 0, 0.3798], ["S", "2b", 0, 0, 0.5], ["Cl", "4e", 0, 0, 0.2561], ["Cl", "16m", 0.2462, 0.2462, 0.3741]], "relaxed_in": "r²SCAN+U (U = 1 eV on uranium)", "starting_structure": "a calculated one, made by putting other elements into a structure from the Materials Project or the Crystallography Open Database and relaxing it with the learned potential PET-OMat"}, "ground_state": {"method": "r²SCAN+U", "program": "dft", "energy_above_hull_meV_per_atom": 60, "magnetic_order": "ferromagnetic", "kind_of_order_is_decided_in_this_method": false}, "notes_on_the_results": {"notes": ["Because of the f moments of U, none of the figures below is given as a value.", "They are fitted to E = −Σ J e·e over pairs of unit vectors, so a positive J favours parallel spins. There are 4 couplings, out to 9.0 Å, which take in those of longer bonds. Of the couplings, 3 are too small to tell from none, and taken as none. The fit misses the energies by 7.4 meV per spin, where those energies span 180 meV per spin. So large a misfit could hide weak couplings that matter, so the results are rough. The spins are U 1.5 μB, by the orders' net moments. Spin–orbit coupling is left out, and the functional describes the f moments of U badly, so what follows may be far from the truth.", "The chief couplings in meV, each with the first atom's number of such neighbours: U–U +171.2 (1 at 5.11 Å).", "All of one atom's couplings add up to: U +171 meV.", "In the model this order is stable against every small turn, so no spiral, canting or other order lies lower.", "In a classical Monte Carlo (UppASD) it is disordered even at a twenty-fifth of the 662 K of mean field, so no ordering temperature or magnons are given. Its couplings of over a twentieth of the strongest join the spins only into small groups. The Curie–Weiss temperature is +662 K for these classical spins.", "The remaining notes are on the crystal's structure and ground state.", "The magnetic order is undecided, since the lowest states are too close to rank with confidence."]}, "run_times": {"this_property": ["r²SCAN+U single point, 2 runs (16 atoms, 32 k-points, spin-polarised): 94 s to 1.8 min each on 4 vCPUs (Intel Xeon).", "r²SCAN+U single point, 9 runs (32 atoms, spin-polarised): from 20 s (16 k-points) to 3.5 min (25 k-points) on 16 vCPUs, summing to 7.8 min.", "UppASD, classical Heisenberg Monte Carlo temperature scan with the model's ground state and spin waves (2 spins and 1 coupling per cell, supercells of some thousands of spins): 5 s on 16 vCPUs (Intel Xeon).", "Together these used 2.3 vCPU-hours."]}}